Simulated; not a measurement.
{"step": "Al(CH3CH(CH2)CH3)Cl* → Al(CH3CH(CH2)CH3)* + Cl*", "abbreviations": {"CH3CH(CH2)CH3": "isobutyl, C4H9"}, "face": "CoAl(110)", "about": "Part of a network of reactions for the thermal atomic layer deposition of CoAl on itself. The slab was cut from the crystal at rev-vdW-DF2's lattice (a = 2.839 Å), and is 6.2 Å thick, with its lowest 50% of atoms held and Al and Co outermost. It's the face that NiAl and RhAl have lowest in rev-vdW-DF2, and its surface energy is 5% above that of CoAl's own lowest, (210), at the middle of the film's range of chemical potentials. In rev-vdW-DF2's tests of this slab with Cl, CO and an adatom, a finer k-mesh than the energies' moved an energy of adsorption by up to 0.02 eV (0.8%), a wider cell (where the site was the same) by 0.006 eV (0.3%), and more held layers by 0.04 eV (1.9%), where the percentages are of those energies' mean size. The clean slab has no moment in rev-vdW-DF2, but r²SCAN+rVV10 has a magnetic state that is 41 meV an atom lower, which isn't used.", "method": "Plane-wave PAW DFT in our DFT code. rev-vdW-DF2 made the structures and vibrations, from starts that learned potentials proposed, and r²SCAN+rVV10, optB88-vdW and RPBE are single points on those structures. optB88-vdW is close kin to rev-vdW-DF2, so their agreement shows little, and RPBE has no dispersion, so it binds large fragments too weakly. A star marks what is adsorbed. Each fragment is alone in its cell on a clean face, where a film that grows is crowded and rough. Energies are electronic, with no zero-point energy unless they say so. The slab is Al32Co32, with its lowest 32 atoms held, in a cell of 0.91 nm² by 25 Å, with a dipole correction. Its k-mesh is 2×2 shifted for structures and 3×3 shifted for energies, which are extrapolated from a Gaussian smearing of 0.2 eV. Each energy had a search for lower electronic states. rev-vdW-DF2's also tested for a magnet, and the other methods have spin only where it found one. Wavenumbers are with the slab held still, so by the reduced mass the stretch of a bond to one of its atoms is too low, by up to about half where that atom is much the lighter. Reactants and products are each at their lowest found, and apart, from runs that aren't among those timed here. Atoms count as bonded within 1.22 times the sum of their covalent radii plus 0.1 Å, and hollows of different stacking aren't told apart.", "search": "The learned potential PET-MAD began 18 scans and 40 guesses with the bonds half made, and refined the lowest, which it also tried at 24 other places. Another learned potential climbed from 32 copies of the lowest tops. DFT tried 4 of the lowest paths, and a lower one may exist. Moves between sites and conformers are taken to be faster than the step. One calculator jumped between all these structures, which is the likely cause of any warning on its trajectory's energy.", "known_errors": ["Against 15 barriers of small molecules on Ru, Rh, Ir and NiAl, derived from measurements (three are those of functionals that match molecular beams, one of them RPBE), the mean absolute error was 0.41 eV (46% of the mean size) in rev-vdW-DF2, 0.50 (55%) in r²SCAN+rVV10, 0.35 (39%) in optB88-vdW and 0.16 (18%) in RPBE. On average rev-vdW-DF2 put the 7 from the gas 0.56 eV (77%) too low, the 5 splittings on the surface 0.29 eV (31%) too low and the 3 recombinations 0.28 eV (22%) too high. In rev-vdW-DF2, 29 differences between them of over 0.2 eV (0.87 on average) were 58% off, and 86% had the right sign. So rev-vdW-DF2 missed our pass mark (0.2 eV and 25%, with differences under 50% off and 85% right in sign). RPBE met it. Trends between faces are barely tested. No measured case had a halogen, a precursor or a large ligand, or was on Mo or a silicide.", "In all 26 whole reactions that were checked against tabulated enthalpies (of metal halides, carbonyls and RuO₄), all four methods put the way from the gaseous precursor to the film too far uphill, by a mean 1.6 to 1.9 eV a molecule (47% to 57% of the mean size). Their spread doesn't show this error, and how it's shared among the steps is unknown.", "A random 162 steps were searched again on PET-MAD alone, about three times as hard and from another seed. In rev-vdW-DF2 its top was over 0.1 eV lower (about 14% of a typical barrier) in 24, and that much higher in 11. Only 10 of the lower ones were converged saddles that lead to the products, and those were at most 0.5 eV lower.", "As a test of the program alone, VASP made r²SCAN+rVV10 single points on the same structures for 1099 steps of smaller fragments without spin. Its barriers differed from our DFT code's by a mean 0.004 eV (0.6% of their mean size), and by at most 0.03."], "outcome": "The top is a saddle that was converged on DFT's forces, with a negative curvature along its mode. DFT relaxations from its two sides gave the structures before and after it. Those could stop at 0.05 eV/Å, so either may be a shelf and no true minimum.", "top_above_the_reactants_eV": {"rev-vdW-DF2": 0.16, "r²SCAN+rVV10": 0.17, "optB88-vdW": 0.19, "RPBE": 0.17, "range": "0.03 eV, 17% of their mean size (0.03 eV without RPBE)"}, "reaction_energy_eV": {"rev-vdW-DF2": -0.22, "r²SCAN+rVV10": -0.28, "optB88-vdW": -0.16, "RPBE": -0.24, "range": "0.12 eV, 53% of their mean size (0.12 eV without RPBE)", "signs": "agree"}, "rates": {"about": "By transition-state theory, at kT/h over the highest in free energy of the top and the two sides, with no tunnelling, diffusion or count of equivalent paths. Where two fragments meet, a constant is per site, and is to be multiplied by both coverages. The adsorbate's atoms vibrate harmonically on a rigid slab, with imaginary modes and those under 50 cm⁻¹ raised to that, which understates the entropy of what is loosely bound.", "°C": [200, 300, 400], "forward": {"rev-vdW-DF2_zero_point_change_to_the_top_eV": 0.01, "rev-vdW-DF2_prefactor_over_the_top_at_300_°C_per_s": "2.1e+12", "log10_rate_constant_per_s": {"rev-vdW-DF2": [10.5, 10.8, 11.1], "r²SCAN+rVV10": [10.4, 10.8, 11.0], "optB88-vdW": [10.2, 10.6, 10.9], "RPBE": [10.4, 10.7, 11.0], "range": [0.3, 0.2, 0.2], "range_without_RPBE": [0.3, 0.2, 0.2]}}, "backward": {"rev-vdW-DF2_zero_point_change_to_the_top_eV": -0.01, "rev-vdW-DF2_prefactor_over_the_top_at_300_°C_per_s": "3.1e+12", "log10_rate_constant_per_s": {"rev-vdW-DF2": [8.4, 9.1, 9.6], "r²SCAN+rVV10": [7.7, 8.5, 9.1], "optB88-vdW": [8.8, 9.5, 9.9], "RPBE": [8.1, 8.9, 9.4], "range": [1.1, 1.0, 0.8], "range_without_RPBE": [1.1, 1.0, 0.8]}}}, "in_rev-vdW-DF2": {"apart": {"Al(CH3CH(CH2)CH3)Cl*": "Al to 2 Al and 1 Co; Cl to 1 Co", "Al(CH3CH(CH2)CH3)*": "Al to 2 Al and 2 Co", "Cl*": "Cl to 1 Al and 2 Co"}, "along_the_path": {"before": {"eV_against_the_top_on_the_structures_mesh": -0.08, "parting_Al1–Cl15_Å": 2.31, "bonded": "Al to 2 Al and 1 Co; Cl to 1 Co"}, "top": {"eV_against_the_top_on_the_structures_mesh": 0.0, "parting_Al1–Cl15_Å": 2.59, "bonded": "Al to 2 Al and 2 Co; Cl to 1 Al and 1 Co"}, "after": {"eV_against_the_top_on_the_structures_mesh": -0.25, "parting_Al1–Cl15_Å": 3.31, "bonded": "Al to 2 Al and 2 Co; Cl to 1 Al and 2 Co"}}, "at_the_top": {"bonds_to_the_slab_Å": {"Al1–Co(s)": [2.29, 2.6], "Al1–Al(s)": [2.81, 2.9], "Cl15–Co(s)": [2.34], "Cl15–Al(s)": [2.62]}, "own_bonds_Å": {"Al1–C2": 1.98, "C2–C5": 1.54, "C5–C7": 1.53, "C5–C11": 1.53, "Al1–Cl15": 2.59}, "bader_charge_e": 0.31, "bader_charges_e": {"Al1": 1.71, "C2": -0.68, "C5": 0.09, "C7": 0.02, "C11": 0.01, "Cl15": -0.72}, "work_function_eV": {"clean": 5.0, "with_it": 4.54}, "d_band_centre_of_the_bonded_atoms_when_clean_eV": -0.72, "largest_move_of_a_slab_atom_Å": 0.16, "wavenumbers_cm-1": "55i 29 45 65 80 92 119 138 194 218 239 251 282 347 367 481 597 671 786 898 940 943 997 1006 1150 1161 1179 1286 1313 1351 1367 1390 1424 1436 1441 1451 2874 2896 2905 2915 2960 2969 2975 2998 3003", "structure_Å": "Al1 0.00 0.00 1.86; C2 0.01 -0.37 3.81; H3 -0.88 -1.00 3.99; H4 -0.18 0.59 4.32; C5 1.27 -1.04 4.38; H6 1.13 -1.11 5.48; C7 2.53 -0.22 4.13; H8 2.75 -0.17 3.04; H9 2.42 0.82 4.49; H10 3.40 -0.66 4.62; C11 1.44 -2.47 3.86; H12 0.54 -3.08 4.02; H13 1.65 -2.47 2.77; H14 2.29 -2.98 4.34; Cl15 0.89 2.42 2.06; Al(s) -1.58 1.46 -0.10; Al(s) 1.81 -0.91 -0.08; Co(s) -0.69 -0.85 -0.15; Co(s) 1.00 1.44 -0.06; Al(s) 0.07 3.79 -0.02"}}, "run_times": ["a search for a fragment's poses with the learned potential PET-MAD (79 atoms): 844 s on 16 vCPUs (Intel Xeon).", "a search for a step's saddles with the learned potential PET-MAD (79 atoms): 882 s on 16 vCPUs (Intel Xeon).", "rev-vdW-DF2 search for a saddle and its ends in our DFT code, with the learned potential PET-MAD choosing the steps, 2 runs (79 atoms): 433 to 583 s each on 16 vCPUs (Intel Xeon).", "rev-vdW-DF2 relaxation of a slab in our DFT code (64 atoms): 17 s on 16 vCPUs (AMD EPYC).", "rev-vdW-DF2 single point on a slab in our DFT code, with a search for lower electronic states, 3 runs (64 to 79 atoms): 11 to 880 s each on 16 vCPUs (AMD EPYC, Intel Xeon).", "r²SCAN+rVV10 single point on a slab in our DFT code, with a search for lower electronic states, 2 runs (64 to 79 atoms): 66 to 286 s each on 16 vCPUs (AMD EPYC, Intel Xeon).", "optB88-vdW single point on a slab in our DFT code, with a search for lower electronic states, 2 runs (64 to 79 atoms): 23 to 44 s each on 16 vCPUs (AMD EPYC).", "RPBE single point on a slab in our DFT code, with a search for lower electronic states, 2 runs (64 to 79 atoms): 18 to 35 s each on 16 vCPUs (AMD EPYC, Intel Xeon).", "searches for saddles and their ends with a learned potential, and not DFT (79 atoms): 32 s on one shared H100.", "rev-vdW-DF2 force constants of an adsorbate by finite differences in our DFT code, 3 runs (79 atoms): 335 to 1,170 s each on 16 vCPUs (AMD EPYC, Intel Xeon)."]}